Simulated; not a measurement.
{"material": "amorphous SiO₂/largely crystalline HfO₂ with an oxide layer of 75% Sr and 25% B", "family": "dipole layers between amorphous silica and largely crystalline hafnia", "design": {"dopant": "B", "codopant": "Sr", "share": 75}, "added_cations_1e14_per_cm2": {"B": 1.81, "Sr": 5.44}, "method": "Learned potentials made this structure. NEP89 quenched the two films, and PET-MAD relaxed them, and then, with every mass set to 25 u, melted the middle of the stack at 5000 K, held it at 3200 K for 4.5 ps, cooled it to 1400 K in 9 ps and then to 100 K, and relaxed it. r²SCAN at 500 eV (PAW, Γ point, dipole correction) then relaxed it for up to 12 steps, towards 0.12 eV/Å. Atoms tagged 0 stayed where the potentials put them, and those tagged 2 moved as one body. The undoped stacks' and crystalline oxides' values were calculated beforehand in the DFT code, with the same PAW files. A threshold shift is the vacuum step of a blank, which is the same stack with a layer of HfO₂, less this stack's.", "check_against_measurements": "This method missed its check: for six elements, differences between mean shifts were 0.32 V off, where 0.25 was allowed and predicting no change gives 0.44. That supports a large change's direction, and not its size. The other quantities are unchecked. No measured shift was compared for B. Measured with Sr alone, in other stacks: the most negative of five caps of unknown dose (Kirsch et al., Applied Physics Letters, 2008), whose shifts were 0.25 to 0.6 V in size (Sivasubramani et al., VLSI Symposium 2007).", "limits": "There is no silicon channel, gate metal or fixed charge, and the layer was put at the interface by hand. The potentials have no explicit long-range electrostatics. PET-MAD's energies favour large dipoles more than r²SCAN's do, so it probably exaggerates differences between layers. The slab's free faces can set its gap. The melt's height is fixed by an assumed volume for each oxide, which the added thickness mostly repeats.", "note": "This is one small glass. Its step scatters from glass to glass by 0.6 to 1.2 V, depending on the layer, so only the mean of many is a prediction. A state's shares are as the DFT code divides it among the atoms, and another division would give other shares.", "zero_of_the_shifts": "The blank only adds HfO₂ to HfO₂, which should shift nothing, yet its vacuum step lies 0.26 ± 0.05 V from that of the stack with no layer, for an unknown cause. So the zero of these shifts is unsure by about that much, and those from the blank were mostly more negative than the measured ones.", "threshold_shift_of_all_cells_V": {"mean": -0.932, "standard_error": 0.089, "cells": 127, "mean_from_the_stack_with_no_layer": -0.661}, "r2SCAN": {"vacuum_step_hafnia_less_silica_eV": 0.256, "slab_gap_eV": 3.151, "highest_filled_state_shares": {"O": 0.94, "Si": 0.01, "Hf": 0.03, "Sr": 0.02, "B": 0.0}, "lowest_empty_state_shares": {"O": 0.4, "Si": 0.06, "Hf": 0.52, "Sr": 0.01, "B": 0.0}, "threshold_shift_V": -1.826, "largest_force_left_eV_per_angstrom": 0.09, "dopants": {"B": {"effective_coordination_number": 2.96, "oxygen_bond_angstrom": 1.377, "share_of_its_oxygens_on_Si": 0.17, "share_of_its_oxygens_on_Hf": 0.67}, "Sr": {"effective_coordination_number": 5.69, "oxygen_bond_angstrom": 2.532, "share_of_its_oxygens_on_Si": 0.33, "share_of_its_oxygens_on_Hf": 0.75}}, "Si_O_Si_bridges": 42, "oxygens_on_one_Si": 12, "O_O_bonds": 0}, "structure_from_the_learned_potentials": {"cell_angstrom": [10.5, 10.5, 29.0], "elements": "O Si Si O O Si Si O O Si O O O O O O Si Si O O O O O Si O O O O O Si O O Si Si Si O O O O O Si O Si O O Si O Si O O O O O O Si Si Si O Si O Si O O O O O Si Si Si O O O O O O O Hf O O Hf Hf O Hf O Hf O O Hf O O O Hf O O Hf O Hf O O Hf O O O O Hf O O O Hf Hf O O O Hf O Hf O Hf O O O Hf O Hf O Hf O O O Hf O O Hf O O Hf O Hf O O O Hf O O Sr Sr O O B O Sr O Sr O O O O Sr Sr B O", "tags": "01110110100100100000110011110000010110001101001101000110001101001101100012212112121121211212222111121122221221122221211121122112121112212211212211111111111111111", "positions_angstrom": [[3.617, 1.126, 7.555], [0.1, 1.142, 16.445], [6.828, 0.527, 11.456], [7.824, 0.962, 10.244], [2.63, 7.328, 5.728], [6.72, 4.679, 11.135], [3.868, 1.314, 11.44], [6.095, 4.151, 5.966], [6.387, 4.263, 12.681], [1.507, 3.139, 6.351], [9.418, 0.23, 6.182], [2.051, 8.316, 10.256], [2.141, 4.634, 6.112], [0.182, 6.115, 6.174], [6.152, 3.301, 10.395], [10.441, 2.784, 6.019], [6.279, 2.517, 6.156], [1.749, 6.162, 6.504], [7.219, 9.412, 7.034], [8.988, 1.961, 8.105], [0.578, 6.537, 13.767], [9.397, 0.61, 17.455], [2.459, 2.173, 5.454], [8.832, 9.543, 7.135], [4.343, 2.478, 12.479], [4.441, 8.039, 11.345], [9.271, 8.178, 17.851], [0.197, 5.805, 11.126], [9.32, 8.074, 6.739], [2.61, 7.685, 8.824], [4.846, 8.746, 6.495], [6.202, 2.205, 7.755], [6.778, 5.261, 6.956], [8.624, 8.623, 12.321], [9.443, 6.507, 7.11], [0.047, 0.884, 10.259], [6.868, 1.622, 12.647], [1.699, 2.822, 7.946], [9.465, 6.393, 8.742], [7.808, 2.2, 5.704], [1.054, 5.607, 12.554], [5.964, 6.068, 10.722], [3.26, 8.761, 6.272], [8.719, 7.542, 11.092], [5.09, 1.649, 5.439], [9.194, 1.832, 6.48], [3.06, 1.636, 10.055], [2.888, 7.715, 11.72], [9.324, 9.931, 8.634], [8.269, 4.959, 10.768], [3.969, 6.852, 9.138], [2.619, 8.9, 7.75], [6.53, 4.688, 8.456], [10.232, 2.617, 15.948], [5.845, 2.786, 13.216], [3.077, 2.262, 8.582], [6.088, 8.315, 7.401], [6.265, 6.781, 6.911], [9.31, 6.178, 10.398], [2.554, 0.667, 12.19], [3.602, 1.123, 5.924], [5.211, 0.453, 11.056], [8.343, 5.433, 6.611], [1.749, 6.509, 8.112], [7.341, 9.586, 11.994], [1.143, 4.108, 13.101], [5.746, 3.326, 8.833], [9.188, 0.89, 9.354], [5.21, 7.33, 10.082], [5.972, 8.356, 9.034], [3.092, 10.142, 5.422], [4.138, 3.494, 8.682], [6.696, 8.109, 17.983], [0.384, 8.044, 21.555], [0.433, 9.795, 23.51], [9.447, 9.874, 19.754], [1.799, 9.793, 22.035], [4.041, 7.861, 17.92], [6.654, 0.746, 17.781], [7.048, 2.786, 22.053], [0.14, 8.111, 19.412], [5.636, 1.041, 21.565], [1.096, 10.037, 11.327], [4.258, 2.872, 19.576], [9.639, 4.537, 23.145], [1.504, 7.976, 17.83], [8.491, 9.791, 23.575], [10.466, 4.582, 19.39], [3.307, 9.596, 16.05], [8.159, 4.536, 21.767], [7.904, 6.832, 15.834], [7.048, 6.287, 22.053], [3.234, 9.791, 23.569], [8.493, 6.291, 23.575], [1.798, 2.792, 22.032], [6.794, 9.798, 19.958], [5.382, 7.988, 19.512], [2.754, 3.385, 16.046], [0.614, 0.252, 15.241], [7.051, 9.788, 22.049], [1.522, 9.83, 19.757], [3.922, 1.09, 17.849], [5.678, 2.787, 23.526], [5.632, 4.536, 21.567], [1.797, 6.293, 22.035], [2.914, 8.044, 21.751], [9.379, 4.921, 17.622], [8.162, 8.038, 21.762], [9.638, 8.039, 23.145], [5.559, 4.538, 19.409], [6.816, 6.302, 19.908], [5.633, 8.032, 21.566], [8.492, 2.786, 23.578], [9.64, 1.04, 23.144], [5.678, 6.285, 23.526], [2.933, 9.669, 17.974], [0.382, 4.542, 21.553], [5.418, 1.088, 19.401], [2.565, 6.178, 11.991], [9.474, 6.375, 19.656], [0.435, 2.792, 23.51], [2.77, 2.756, 18.23], [6.728, 2.807, 19.829], [4.381, 4.54, 23.147], [5.677, 9.789, 23.516], [2.735, 6.305, 18.341], [1.491, 6.395, 19.923], [2.916, 1.041, 21.749], [9.562, 2.766, 19.344], [4.381, 8.04, 23.147], [4.247, 6.164, 19.701], [6.606, 4.989, 17.729], [0.109, 1.063, 19.468], [2.912, 4.545, 21.751], [0.434, 6.291, 23.511], [8.002, 9.736, 18.312], [0.387, 1.046, 21.553], [4.382, 1.039, 23.146], [1.303, 1.176, 17.674], [1.581, 2.619, 19.887], [8.164, 1.039, 21.758], [8.09, 6.419, 18.05], [3.235, 2.792, 23.562], [3.235, 6.294, 23.566], [1.307, 8.491, 14.998], [8.005, 2.894, 17.378], [2.917, 5.847, 16.073], [1.506, 4.564, 18.095], [7.708, 7.898, 14.97], [10.02, 9.488, 12.29], [5.375, 6.92, 16.069], [6.701, 8.794, 15.174], [1.941, 2.181, 14.085], [8.476, 7.958, 13.782], [2.174, 8.742, 12.683], [4.322, 9.772, 19.526], [5.686, 2.605, 14.773], [0.338, 4.907, 15.609], [5.382, 0.331, 15.677], [3.26, 4.576, 16.44], [4.005, 4.529, 17.649]]}, "structure_after_r2SCAN": {"cell_angstrom": [10.5, 10.5, 29.0], "elements": "O Si Si O O Si Si O O Si O O O O O O Si Si O O O O O Si O O O O O Si O O Si Si Si O O O O O Si O Si O O Si O Si O O O O O O Si Si Si O Si O Si O O O O O Si Si Si O O O O O O O Hf O O Hf Hf O Hf O Hf O O Hf O O O Hf O O Hf O Hf O O Hf O O O O Hf O O O Hf Hf O O O Hf O Hf O Hf O O O Hf O Hf O Hf O O O Hf O O Hf O O Hf O Hf O O O Hf O O Sr Sr O O B O Sr O Sr O O O O Sr Sr B O", "tags": "01110110100100100000110011110000010110001101001101000110001101001101100012212112121121211212222111121122221221122221211121122112121112212211212211111111111111111", "positions_angstrom": [[3.617, 1.126, 7.555], [-0.367, 1.404, 16.062], [6.854, 0.573, 11.41], [7.871, 1.055, 10.233], [2.63, 7.328, 5.728], [6.754, 4.693, 11.106], [3.905, 1.374, 11.456], [6.095, 4.151, 5.966], [6.471, 4.289, 12.654], [1.507, 3.139, 6.351], [9.418, 0.23, 6.182], [2.068, 8.352, 10.233], [2.141, 4.634, 6.112], [0.182, 6.115, 6.174], [6.16, 3.315, 10.388], [10.441, 2.784, 6.019], [6.279, 2.517, 6.156], [1.749, 6.162, 6.504], [7.219, 9.412, 7.034], [8.988, 1.961, 8.105], [0.375, 6.664, 13.442], [8.954, 0.93, 17.095], [2.459, 2.173, 5.454], [8.832, 9.543, 7.135], [4.425, 2.5, 12.512], [4.453, 8.061, 11.34], [8.882, 8.495, 17.469], [0.283, 5.804, 10.908], [9.32, 8.074, 6.739], [2.61, 7.685, 8.824], [4.846, 8.746, 6.495], [6.202, 2.205, 7.755], [6.778, 5.261, 6.956], [8.652, 8.685, 12.207], [9.443, 6.507, 7.11], [0.121, 0.928, 10.174], [6.914, 1.624, 12.638], [1.699, 2.822, 7.946], [9.465, 6.393, 8.742], [7.808, 2.2, 5.704], [1.024, 5.659, 12.389], [5.977, 6.076, 10.71], [3.26, 8.761, 6.272], [8.728, 7.509, 11.079], [5.09, 1.649, 5.439], [9.194, 1.832, 6.48], [3.079, 1.65, 10.059], [2.894, 7.757, 11.708], [9.324, 9.931, 8.634], [8.3, 4.949, 10.732], [3.969, 6.852, 9.138], [2.619, 8.9, 7.75], [6.53, 4.688, 8.456], [9.794, 2.86, 15.503], [5.938, 2.827, 13.213], [3.077, 2.262, 8.582], [6.088, 8.315, 7.401], [6.265, 6.781, 6.911], [9.328, 6.171, 10.364], [2.592, 0.734, 12.197], [3.602, 1.123, 5.924], [5.236, 0.514, 11.02], [8.343, 5.433, 6.611], [1.749, 6.509, 8.112], [7.36, 9.594, 11.796], [1.063, 4.174, 12.938], [5.746, 3.326, 8.833], [9.22, 0.904, 9.346], [5.212, 7.335, 10.085], [5.972, 8.356, 9.034], [3.092, 10.142, 5.422], [4.138, 3.494, 8.682], [6.312, 8.444, 17.558], [-0.003, 8.41, 21.139], [0.046, 10.161, 23.094], [9.061, 10.2, 19.385], [1.411, 10.159, 21.619], [3.657, 8.239, 17.457], [6.244, 1.029, 17.4], [6.66, 3.152, 21.638], [-0.24, 8.442, 19.015], [5.249, 1.407, 21.149], [1.177, 10.104, 11.265], [3.843, 3.251, 19.189], [9.252, 4.903, 22.73], [1.108, 8.326, 17.4], [8.104, 10.157, 23.159], [10.079, 4.87, 18.993], [2.795, 10.09, 15.649], [7.772, 4.902, 21.351], [7.568, 6.999, 15.532], [6.66, 6.653, 21.637], [2.847, 10.157, 23.154], [8.106, 6.657, 23.159], [1.411, 3.158, 21.617], [6.387, 10.136, 19.56], [4.989, 8.348, 19.088], [2.393, 3.714, 15.682], [0.086, 0.434, 14.895], [6.663, 10.154, 21.633], [1.134, 10.191, 19.322], [3.519, 1.447, 17.482], [5.29, 3.153, 23.11], [5.245, 4.902, 21.151], [1.41, 6.659, 21.619], [2.526, 8.41, 21.335], [8.966, 5.192, 17.262], [7.775, 8.404, 21.346], [9.25, 8.405, 22.729], [5.159, 4.886, 19.015], [6.437, 6.657, 19.497], [5.246, 8.398, 21.151], [8.105, 3.152, 23.163], [9.252, 1.406, 22.728], [5.291, 6.651, 23.11], [2.518, 10.038, 17.596], [-0.005, 4.908, 21.138], [5.02, 1.445, 19.002], [2.578, 6.222, 11.956], [9.118, 6.692, 19.276], [0.047, 3.158, 23.095], [2.381, 3.107, 17.838], [6.32, 3.16, 19.394], [3.993, 4.906, 22.732], [5.29, 10.155, 23.1], [2.355, 6.679, 17.926], [1.136, 6.784, 19.507], [2.529, 1.407, 21.333], [9.139, 3.081, 18.947], [3.994, 8.406, 22.732], [3.866, 6.543, 19.273], [6.195, 5.336, 17.326], [-0.309, 1.406, 19.075], [2.524, 4.911, 21.335], [0.046, 6.657, 23.096], [7.612, 10.054, 17.958], [-0.0, 1.412, 21.137], [3.995, 1.405, 22.73], [0.872, 1.526, 17.244], [1.156, 2.997, 19.463], [7.777, 1.405, 21.343], [7.725, 6.724, 17.712], [2.848, 3.158, 23.146], [2.848, 6.66, 23.151], [0.873, 8.677, 14.79], [7.517, 3.197, 16.87], [2.523, 6.183, 15.653], [1.113, 4.924, 17.679], [7.436, 8.067, 14.683], [10.06, 9.523, 12.118], [5.068, 7.037, 15.723], [6.344, 8.872, 14.686], [1.656, 2.203, 14.0], [8.48, 8.229, 13.732], [2.196, 8.812, 12.644], [3.925, 10.118, 19.121], [5.858, 2.724, 14.78], [-0.047, 5.111, 15.289], [5.06, 0.404, 15.367], [2.866, 4.926, 16.052], [3.622, 4.902, 17.248]]}, "run_times": ["melt and quench of 2 cells with the learned potential PET-MAD, 64 runs (161 atoms): 2,542 to 6,473 s each on 4 vCPUs (AMD EPYC, Intel Xeon).", "r²SCAN relaxation, 127 runs (161 atoms): 115 to 875 s each on 16 vCPUs (AMD EPYC, Intel Xeon).", "HSE06 single point, 4 runs (161 atoms): 391 to 465 s each on 16 vCPUs (AMD EPYC)."]}